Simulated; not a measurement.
{"formula": "ZrTi2Pd4As4", "space_group": "Pm", "property": "orbital make-up of the electronic states", "method": {"name": "r²SCAN, with Löwdin's projections of the states", "program": "our DFT code", "known_error": "In our tests on 61 crystals, our DFT code and VASP agreed within 0.05 eV on a centre and 1 point on a share nine times in ten, but another choice of orbitals often changes a share by 10 to 60% of itself, and typically moves a centre by 0.1 eV, or by 0.3 for an early metal's d and 0.7 for a metal's p."}, "notes": ["Our DFT code projects the states on free atoms' orbitals, made orthogonal by Löwdin's method, and our own script averages over energy, so counts and shares are approximate.", "A shell's centre is the mean energy of the middle 80% of its filled states, over all its element's atoms, and its marks are the means around their 10% and 90% points. Its count includes its share of the bonds, so a formally empty shell has one too.", "Energies are from the Fermi level, and states are counted down to −12 eV, or −17 for Zr 4d, Ti 3d, As 4s and As 4p. A shell may have gaps between its marks, so its centre is a mean and needn't be a level. Weight in a distant band can pull a mark far out, and the centre too.", "Densities of states are of both spins, and are converged to about 5%, except beside narrow peaks and in dips. Those at the Fermi level are averaged over about 0.1 eV, so beside a steep edge they take in its tail.", "The rest of the states lies in shells that aren't named, such as most elements' outer s, or in no orbital, as between the atoms. Most metals' empty p shells aren't projected on, so their neighbours' counts and shares take in part of that weight."], "structure": {"cell": {"a": 6.523, "b": 3.852, "c": 7.579, "beta": 90.54}, "sites": [["Zr", "1a", 0, 0, 0], ["Ti", "1a", 0.4941, 0, 0.1353], ["Ti", "1b", 0.5738, 0.5, 0.5072], ["Pd", "1a", 0.4066, 0, 0.7565], ["Pd", "1a", 0.8935, 0, 0.3797], ["Pd", "1b", 0.1875, 0.5, 0.2633], ["Pd", "1b", 0.677, 0.5, 0.8801], ["As", "1a", 0.3067, 0, 0.4421], ["As", "1a", 0.8062, 0, 0.6903], ["As", "1b", 0.2823, 0.5, 0.9422], ["As", "1b", 0.7684, 0.5, 0.1998]], "relaxed_in": "r²SCAN", "starting_structure": "a calculated one from the Open Quantum Materials Database"}, "values": {"filled_shells": {"Zr 4d": {"electrons_per_atom": 3.1, "centre_eV": -2.9, "lower_mark_eV": -7.7, "upper_mark_eV": -0.7}, "Ti 3d": {"electrons_per_atom": 2.9, "centre_eV": -2.23, "lower_mark_eV": -5.9, "upper_mark_eV": -0.6}, "Pd 4d": {"electrons_per_atom": 9.2, "centre_eV": -3.73, "lower_mark_eV": -5.6, "upper_mark_eV": -1.7}, "As 4s": {"electrons_per_atom": 1.6, "centre_eV": -12.06, "lower_mark_eV": -12.8, "upper_mark_eV": -7.2}, "As 4p": {"electrons_per_atom": 3.8, "centre_eV": -4.13, "lower_mark_eV": -6.3, "upper_mark_eV": -1.1}}, "states_at_the_fermi_level_per_eV_per_atom": 0.17, "mean_states_per_eV_per_atom_in_ranges_from_the_fermi_level": {"−1.5 to 0 eV": 0.54, "−0.3 to 0 eV": 0.17, "0 to 0.3 eV": 0.41, "0 to 1.5 eV": 0.75}, "shares_at_the_fermi_level_percent": {"Ti 3d": 47, "Pd 4d": 18, "Zr 4d": 15, "As 4p": 15, "As 4s": 1, "the rest": 4}, "states_at_the_fermi_level_per_eV_per_atom_of_its_element": {"Zr 4d": 0.29, "Ti 3d": 0.45, "Pd 4d": 0.085, "As 4s": 0.004, "As 4p": 0.07}}, "ground_state": {"method": "r²SCAN", "program": "our DFT code", "energy_above_hull_meV_per_atom": 14, "magnetic_order": "none"}, "notes_on_the_results": {"notes": ["Within 1.5 eV of the Fermi level the density of states, per eV and atom and averaged over about 0.1 eV, is highest (1.08) at +0.50 eV. Within 1.5 eV of the Fermi level it is lowest (0.16) at −0.05 eV."]}, "run_times": {"this_property": ["Our DFT code, r²SCAN single point with density of states (11 atoms, 270 k-points, 1,530-point k-mesh for the density of states): 85 s on 16 vCPUs (AMD EPYC)."]}}